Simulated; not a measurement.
{"material": "amorphous SiO₂/largely crystalline HfO₂ with an oxide layer of 50% Al and 50% Dy", "family": "dipole layers between amorphous silica and largely crystalline hafnia", "design": {"dopant": "Al", "codopant": "Dy", "share": 50}, "added_cations_1e14_per_cm2": {"Al": 3.63, "Dy": 3.63}, "method": "Learned potentials made this structure. NEP89 quenched the two films, and PET-MAD relaxed them, and then, with every mass set to 25 u, melted the middle of the stack at 5000 K, held it at 3200 K for 4.5 ps, cooled it to 1400 K in 9 ps and then to 100 K, and relaxed it. r²SCAN in our DFT code at 500 eV (PAW, Γ point, dipole correction) then relaxed it for up to 12 steps, towards 0.12 eV/Å. Atoms tagged 0 stayed where the potentials put them, and those tagged 2 moved as one body. The undoped stacks' and crystalline oxides' values were calculated beforehand in our DFT code, with the same PAW files. A threshold shift is the vacuum step of a blank, which is the same stack with a layer of HfO₂, less this stack's. The learned potential is poor for open 4f shells, so it melted Y in place of Dy, and only the DFT relaxation tells the two apart. There Dy is trivalent, with its 4f electrons held in the core, so their levels are left out of the gap.", "check_against_measurements": "This method missed its check: for six elements, differences between mean shifts were 0.32 V off, where 0.25 was allowed and predicting no change gives 0.44. That supports a large change's direction, and not its size. The other quantities are unchecked. Measured with Al alone, in other stacks: +40 mV for each 10¹⁴/cm² (Suarez-Segovia et al., IEEE Electron Device Letters), and +0.12 V for 0.56 nm of its oxide (Zheng et al., IEEE Transactions on Electron Devices, 2022). Measured with Dy alone, in other stacks: about −0.25 V from a 1 nm cap, of which an unknown share reached the interface (Van Elshocht et al., Journal of Vacuum Science and Technology B 27, 209, 2009).", "limits": "There is no silicon channel, gate metal or fixed charge, and the layer was put at the interface by hand. The potentials have no explicit long-range electrostatics. PET-MAD's energies favour large dipoles more than r²SCAN's do, so it probably exaggerates differences between layers. The slab's free faces can set its gap. The melt's height is fixed by an assumed volume for each oxide, which the added thickness mostly repeats.", "note": "This is one small glass. Its step scatters from glass to glass by 0.6 to 1.2 V, depending on the layer, so only the mean of many is a prediction. A state's shares are as our DFT code divides it among the atoms, and another division would give other shares.", "caution": "Some of these results are doubtful; see the notes after them.", "zero_of_the_shifts": "The blank only adds HfO₂ to HfO₂, which should shift nothing, yet its vacuum step lies 0.26 ± 0.05 V from that of the stack with no layer, for an unknown cause. So the zero of these shifts is unsure by about that much, and those from the blank were mostly more negative than the measured ones. This layer's mean shift is negative from the blank and positive from the stack with no layer, so the calculation doesn't show which way it moves a threshold.", "threshold_shift_of_all_cells_V": {"mean": -0.203, "standard_error": 0.077, "cells": 127, "mean_from_the_stack_with_no_layer": 0.067}, "r2SCAN": {"vacuum_step_hafnia_less_silica_eV": -1.006, "slab_gap_eV": 4.416, "highest_filled_state_shares": {"O": 0.95, "Si": 0.02, "Hf": 0.01, "Dy": 0.02, "Al": 0.0}, "lowest_empty_state_shares": {"O": 0.55, "Si": 0.01, "Hf": 0.41, "Dy": 0.03, "Al": 0.01}, "threshold_shift_V": -0.564, "largest_force_left_eV_per_angstrom": 0.117, "dopants": {"Al": {"effective_coordination_number": 3.95, "oxygen_bond_angstrom": 1.779, "share_of_its_oxygens_on_Si": 0.33, "share_of_its_oxygens_on_Hf": 0.67}, "Dy": {"effective_coordination_number": 5.39, "oxygen_bond_angstrom": 2.287, "share_of_its_oxygens_on_Si": 0.43, "share_of_its_oxygens_on_Hf": 0.71}}, "Si_O_Si_bridges": 40, "oxygens_on_one_Si": 16, "O_O_bonds": 0}, "structure_from_the_learned_potentials": {"cell_angstrom": [10.5, 10.5, 29.0], "elements": "O Si Si O O Si Si O O Si O O O O O O Si Si O O O O O Si O O O O O Si O O Si Si Si O O O O O Si O Si O O Si O Si O O O O O O Si Si Si O Si O Si O O O O O Si Si Si O O O O O O O Hf O O Hf Hf O Hf O Hf O O Hf O O O Hf O O Hf O Hf O O Hf O O O O Hf O O O Hf Hf O O O Hf O Hf O Hf O O O Hf O Hf O Hf O O O Hf O O Hf O O Hf O Hf O O O Hf O O O Dy O O O O Al Al Al Dy O O O Dy O O O Dy O Al", "tags": "01110110100100100000110011110000010110001101001101000110001101001101100012212112121121211212222111121122221221122221211121122112121112212211212211111111111111111111", "positions_angstrom": [[3.617, 1.126, 7.538], [1.378, 3.044, 16.376], [1.406, 1.323, 10.933], [8.004, 0.992, 10.409], [2.63, 7.328, 5.711], [7.111, 6.443, 12.088], [5.017, 1.541, 13.476], [6.095, 4.151, 5.948], [7.715, 7.616, 13.069], [1.507, 3.139, 6.334], [9.418, 0.23, 6.165], [1.896, 8.133, 10.186], [2.141, 4.634, 6.095], [0.182, 6.115, 6.157], [6.192, 2.899, 10.305], [10.441, 2.784, 6.002], [6.279, 2.517, 6.138], [1.749, 6.162, 6.487], [7.219, 9.412, 7.017], [8.988, 1.961, 8.088], [1.849, 10.313, 11.51], [1.098, 1.968, 12.369], [2.459, 2.173, 5.437], [8.832, 9.543, 7.118], [6.682, 5.255, 13.042], [4.175, 8.851, 10.943], [8.084, 6.023, 10.871], [2.484, 8.604, 13.05], [9.32, 8.074, 6.721], [2.61, 7.685, 8.807], [4.846, 8.746, 6.478], [6.202, 2.205, 7.737], [6.778, 5.261, 6.939], [8.04, 7.722, 14.665], [9.443, 6.507, 7.093], [0.101, 1.197, 10.034], [7.835, 2.689, 12.472], [1.699, 2.822, 7.929], [9.465, 6.393, 8.724], [7.808, 2.2, 5.687], [0.601, 5.335, 11.973], [5.754, 6.9, 11.288], [3.26, 8.761, 6.254], [10.498, 6.804, 11.416], [5.09, 1.649, 5.422], [9.194, 1.832, 6.463], [2.696, 1.765, 10.061], [2.628, 8.86, 11.429], [9.324, 9.931, 8.616], [10.437, 4.601, 10.58], [3.969, 6.852, 9.12], [2.619, 8.9, 7.732], [6.53, 4.688, 8.438], [5.303, 10.103, 17.837], [6.997, 1.902, 11.307], [3.077, 2.262, 8.565], [6.088, 8.315, 7.384], [6.265, 6.781, 6.894], [9.591, 5.993, 10.287], [3.472, 1.145, 13.503], [3.602, 1.123, 5.907], [5.83, 1.089, 12.125], [8.343, 5.433, 6.594], [1.749, 6.509, 8.095], [7.809, 9.271, 15.208], [9.606, 7.643, 15.078], [5.746, 3.326, 8.815], [9.201, 0.906, 9.306], [5.014, 7.69, 10.12], [5.972, 8.356, 9.017], [3.092, 10.142, 5.404], [4.138, 3.494, 8.665], [1.587, 6.074, 19.758], [0.238, 7.875, 21.572], [0.286, 9.626, 23.527], [7.87, 0.997, 16.894], [1.652, 9.624, 22.052], [1.802, 3.443, 14.887], [7.962, 3.363, 15.047], [6.901, 2.617, 22.071], [6.014, 7.933, 19.294], [5.49, 0.872, 21.582], [8.442, 2.914, 16.966], [2.75, 7.782, 17.135], [9.493, 4.368, 23.163], [5.714, 0.967, 14.798], [8.345, 9.622, 23.592], [0.231, 4.499, 19.313], [1.474, 2.716, 19.904], [8.012, 4.367, 21.784], [4.209, 6.188, 15.006], [6.901, 6.118, 22.07], [3.088, 9.622, 23.587], [8.347, 6.122, 23.592], [1.652, 2.623, 22.05], [3.956, 8.167, 19.413], [3.251, 6.58, 18.6], [9.57, 2.788, 18.828], [5.119, 2.623, 18.207], [6.904, 9.619, 22.066], [4.993, 8.614, 15.563], [2.476, 1.94, 16.902], [5.531, 2.618, 23.543], [5.486, 4.367, 21.584], [1.651, 6.124, 22.052], [2.767, 7.875, 21.768], [7.371, 4.468, 17.926], [8.016, 7.869, 21.779], [9.491, 7.87, 23.162], [5.908, 4.24, 19.343], [6.593, 6.091, 19.973], [5.487, 7.863, 21.584], [8.346, 2.617, 23.596], [9.493, 0.871, 23.161], [5.532, 6.116, 23.543], [1.78, 0.151, 13.675], [0.236, 4.373, 21.571], [5.554, 0.903, 19.415], [2.195, 5.285, 12.204], [9.157, 9.873, 19.549], [0.288, 2.624, 23.528], [2.87, 7.825, 15.112], [6.76, 2.531, 20.011], [4.234, 4.372, 23.165], [5.531, 9.62, 23.533], [10.068, 8.147, 19.472], [9.422, 6.053, 19.586], [2.77, 0.872, 21.766], [0.552, 0.373, 17.721], [4.234, 7.871, 23.165], [1.256, 9.546, 19.847], [3.922, 4.664, 19.106], [3.11, 2.801, 18.59], [2.766, 4.376, 21.768], [0.287, 6.122, 23.529], [10.369, 0.9, 19.467], [0.24, 0.877, 21.57], [4.236, 0.87, 23.163], [1.57, 4.129, 17.64], [3.55, 0.954, 19.33], [8.018, 0.87, 21.776], [6.274, 10.199, 16.101], [3.089, 2.623, 23.579], [3.089, 6.125, 23.584], [10.304, 2.662, 16.166], [2.604, 9.867, 18.017], [7.151, 6.702, 15.545], [9.684, 5.397, 17.129], [7.831, 7.717, 18.282], [1.484, 6.468, 15.268], [0.036, 6.686, 16.241], [8.3, 6.014, 18.146], [6.926, 3.699, 13.669], [3.282, 4.579, 13.856], [10.447, 0.534, 14.323], [10.288, 4.756, 13.228], [5.227, 6.625, 17.712], [9.972, 2.783, 13.812], [0.088, 8.014, 17.53], [6.58, 9.712, 20.009], [1.976, 9.675, 15.452], [9.897, 9.884, 16.122], [5.177, 3.18, 13.648], [5.492, 6.939, 15.984]]}, "structure_after_r2SCAN": {"cell_angstrom": [10.5, 10.5, 29.0], "elements": "O Si Si O O Si Si O O Si O O O O O O Si Si O O O O O Si O O O O O Si O O Si Si Si O O O O O Si O Si O O Si O Si O O O O O O Si Si Si O Si O Si O O O O O Si Si Si O O O O O O O Hf O O Hf Hf O Hf O Hf O O Hf O O O Hf O O Hf O Hf O O Hf O O O O Hf O O O Hf Hf O O O Hf O Hf O Hf O O O Hf O Hf O Hf O O O Hf O O Hf O O Hf O Hf O O O Hf O O O Dy O O O O Al Al Al Dy O O O Dy O O O Dy O Al", "tags": "01110110100100100000110011110000010110001101001101000110001101001101100012212112121121211212222111121122221221122221211121122112121112212211212211111111111111111111", "positions_angstrom": [[3.617, 1.126, 7.538], [1.417, 2.827, 16.151], [1.424, 1.288, 10.899], [8.006, 0.947, 10.358], [2.63, 7.328, 5.711], [7.096, 6.309, 11.981], [5.046, 1.422, 13.371], [6.095, 4.151, 5.948], [7.788, 7.469, 12.9], [1.507, 3.139, 6.334], [9.418, 0.23, 6.165], [1.858, 8.086, 10.17], [2.141, 4.634, 6.095], [0.182, 6.115, 6.157], [6.187, 2.879, 10.296], [10.441, 2.784, 6.002], [6.279, 2.517, 6.138], [1.749, 6.162, 6.487], [7.219, 9.412, 7.017], [8.988, 1.961, 8.088], [1.852, 10.271, 11.451], [1.124, 1.926, 12.324], [2.459, 2.173, 5.437], [8.832, 9.543, 7.118], [6.652, 5.136, 12.944], [4.167, 8.85, 10.885], [8.029, 5.846, 10.76], [2.487, 8.515, 12.951], [9.32, 8.074, 6.721], [2.61, 7.685, 8.807], [4.846, 8.746, 6.478], [6.202, 2.205, 7.737], [6.778, 5.261, 6.939], [8.165, 7.529, 14.48], [9.443, 6.507, 7.093], [0.123, 1.18, 9.996], [7.846, 2.603, 12.411], [1.699, 2.822, 7.929], [9.465, 6.393, 8.724], [7.808, 2.2, 5.687], [0.576, 5.228, 11.894], [5.738, 6.854, 11.252], [3.26, 8.761, 6.254], [10.437, 6.695, 11.383], [5.09, 1.649, 5.422], [9.194, 1.832, 6.463], [2.724, 1.736, 10.051], [2.624, 8.83, 11.362], [9.324, 9.931, 8.616], [10.411, 4.502, 10.5], [3.969, 6.852, 9.12], [2.619, 8.9, 7.732], [6.53, 4.688, 8.438], [5.394, 9.793, 17.601], [6.999, 1.843, 11.246], [3.077, 2.262, 8.565], [6.088, 8.315, 7.384], [6.265, 6.781, 6.894], [9.557, 5.888, 10.244], [3.505, 1.036, 13.372], [3.602, 1.123, 5.907], [5.85, 0.973, 12.018], [8.343, 5.433, 6.594], [1.749, 6.509, 8.095], [7.902, 9.063, 15.025], [9.734, 7.464, 14.866], [5.746, 3.326, 8.815], [9.216, 0.899, 9.289], [5.017, 7.676, 10.103], [5.972, 8.356, 9.017], [3.092, 10.142, 5.404], [4.138, 3.494, 8.665], [1.715, 5.857, 19.491], [0.379, 7.654, 21.286], [0.428, 9.405, 23.241], [7.926, 0.744, 16.734], [1.794, 9.403, 21.766], [1.772, 3.242, 14.655], [7.968, 3.202, 14.955], [7.043, 2.396, 21.784], [6.129, 7.726, 19.016], [5.631, 0.651, 21.296], [8.486, 2.666, 16.824], [2.852, 7.56, 16.893], [9.634, 4.147, 22.876], [5.754, 0.805, 14.663], [8.486, 9.401, 23.306], [0.348, 4.301, 19.054], [1.617, 2.49, 19.62], [8.154, 4.146, 21.498], [4.297, 5.984, 14.764], [7.042, 5.897, 21.784], [3.229, 9.401, 23.3], [8.488, 5.901, 23.306], [1.793, 2.402, 21.763], [4.07, 7.902, 19.169], [3.377, 6.344, 18.33], [9.673, 2.586, 18.627], [5.254, 2.392, 17.904], [7.046, 9.398, 21.78], [5.106, 8.385, 15.285], [2.554, 1.726, 16.603], [5.672, 2.397, 23.257], [5.627, 4.146, 21.298], [1.792, 5.903, 21.766], [2.909, 7.654, 21.482], [7.496, 4.278, 17.699], [8.157, 7.648, 21.493], [9.633, 7.649, 22.876], [6.012, 4.026, 19.083], [6.712, 5.873, 19.692], [5.628, 7.642, 21.297], [8.487, 2.396, 23.31], [9.635, 0.65, 22.875], [5.673, 5.895, 23.257], [1.82, 0.04, 13.626], [0.377, 4.152, 21.284], [5.683, 0.669, 19.133], [2.175, 5.193, 12.048], [9.283, 9.666, 19.264], [0.43, 2.402, 23.242], [2.99, 7.642, 14.89], [6.883, 2.308, 19.717], [4.376, 4.15, 22.878], [5.672, 9.399, 23.247], [10.171, 7.925, 19.224], [9.536, 5.838, 19.35], [2.911, 0.651, 21.48], [0.665, 0.201, 17.476], [4.376, 7.65, 22.878], [1.369, 9.336, 19.574], [4.035, 4.419, 18.812], [3.238, 2.562, 18.29], [2.907, 4.155, 21.482], [0.429, 5.901, 23.242], [10.484, 0.693, 19.22], [0.382, 0.656, 21.284], [4.377, 0.649, 22.877], [1.678, 3.914, 17.383], [3.682, 0.729, 19.03], [8.159, 0.649, 21.49], [6.351, 9.976, 15.88], [3.23, 2.402, 23.293], [3.23, 5.904, 23.297], [10.333, 2.459, 15.996], [2.674, 9.646, 17.74], [7.289, 6.49, 15.35], [9.84, 5.217, 16.912], [7.981, 7.512, 18.043], [1.625, 6.249, 15.002], [0.183, 6.486, 15.996], [8.43, 5.81, 17.896], [6.93, 3.602, 13.603], [3.249, 4.415, 13.671], [10.478, 0.36, 14.212], [10.278, 4.635, 13.15], [5.346, 6.407, 17.436], [9.953, 2.639, 13.693], [0.23, 7.818, 17.289], [6.714, 9.494, 19.732], [2.096, 9.498, 15.333], [9.943, 9.67, 15.981], [5.196, 3.052, 13.557], [5.607, 6.711, 15.712]]}, "notes_on_the_results": {"known_limit": "Where our DFT code holds a lanthanide's 4f shell in the core, it uses pslibrary's PAW files with an added f projector. That projector was set by agreement with VASP, so a repeat in VASP isn't wholly independent. "}, "run_times": ["melt and quench of 2 cells with the learned potential PET-MAD, 64 runs (164 atoms): 2,225 to 6,183 s each on 4 vCPUs (AMD EPYC, Intel Xeon).", "r²SCAN relaxation in our DFT code, 128 runs (164 atoms): 113 to 864 s each on 16 vCPUs (AMD EPYC, Intel Xeon).", "HSE06 single point in our DFT code, 4 runs (164 atoms): 510 to 821 s each on 16 vCPUs (AMD EPYC, Intel Xeon)."]}